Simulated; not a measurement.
{"capacitor": "A film of polar (Pca2₁) Hf₀.₅Zr₀.₅O₂ (111), 6 cation planes thick, at the polar bulk's lattice, between Ni(111) electrodes", "model": "It's a periodic stack at 0 K, which starts as one domain with abrupt, coherent interfaces, though the search may move their outermost anions. One slab of the electrode joins the film's top to the next image's bottom, which shorts the capacitor. The cell's area is 45.3 Å², each plane has 4 of the film's cations, and the electrodes are strained onto it. The alloy is one ordered arrangement, with the same composition in every layer, so its gap can differ from a random alloy's. Unless a change is named, the film starts stoichiometric, with each face ending in a whole plane of O, one for each outermost cation. Its polar axis is at about 55° to its normal. Polarisation is counted from the cubic fluorite's, with every O kept between its two planes of cations.", "method": "Plane-wave PAW DFT in VASP 6.6.1 at 520 eV, with 4 irreducible k-points, Gaussian smearing of 0.15 eV and collinear spin. For each face the learned potential PET-MAD proposed structures, from a basin-hopping search of the registry and the outermost atoms' places, at one orientation of the electrode. Where it found several low ones, they were ranked by three DFT steps each, in a film of 4 cation planes whose middle was held as in the bulk. The whole stack's atoms and its third cell vector were then relaxed in r²SCAN+rVV10, with PET-MAD proposing the steps. Every other method is a single point on that structure. A barrier is the distance from the Fermi level to the film's band edge, extrapolated to its outermost cations along the straight line of the electrostatic potential at its middle's atoms, whose slope is the field. In a polar (001) fluorite that line is fitted with a tail from each face, which falls to 31% a plane, so its field is the one that the middle would have without the faces' distortions. r²SCAN+rVV10's edges are those of a crystal that repeats the film's middle, on a Γ-centred mesh and without spin–orbit coupling. Each other method's edges are those, moved by its difference from r²SCAN+rVV10 in the bulk. r²SCAN+rVV10, PBEsol, LDA and RPBE, whose gaps are too small, are each self-consistent in the whole stack. The values with HSE06's edges keep r²SCAN+rVV10's potential and Fermi level in the stack. The polarisation is the Berry phase of the crystal that repeats the middle, and the displacement field adds the electrons' response to the film's field, by PBEsol's optical permittivity. A layer's offset is null where it lacks a fifth or more of the bulk's anions. A contact is a pair within 1.2 times the sum of its covalent radii, and isn't a bond where anions lie between two metals.", "known_errors": "These ideal interfaces miss our marks against measured ones, which are rough, oxidised and full of defects. Our 52 barriers with HSE06's edges are a mean of 0.6 eV (28%) off, counting three that we couldn't calculate as wholly wrong, and their changes between electrodes 0.47 eV (94%), with 71% of signs right. In GaN the Fermi level always came out too near the valence band, by up to 1.2 eV. In our own tests, HSE06 in the whole stack differed from its edges alone by a mean of 0.15 eV, and by up to 0.7 (25%). An electrode twice as thick moved two stacks' barriers by up to 0.07 eV (3%), and Quantum ESPRESSO matched VASP's PBEsol barriers to a mean of 0.01 eV (under 1%). The barriers' changes on switching also miss our mark. Eight are a mean of 0.7 eV (130%) from measured ones, which is worse than guessing no change. SrRuO₃'s screening length on BaTiO₃ is 2.1 and 3.4 times two measured ones. An electrode twice as thick moved two stacks' changes by 0.05 eV (14 and 10%). Faces of nearly the same energy can have very different barriers, and the search can miss a lower one. Between HfO₂, Hf₀.₅Zr₀.₅O₂ and ZrO₂ on one electrode, beyond the usual shift between those films, 30% of the barriers differed by over 0.25 eV (14% of their mean), and the worst by 2.5 eV, which can reverse the change on switching. So such a difference may come from the face that was found, and not from the film or electrode.", "numerical_checks": "The relaxation took 18 DFT points, and left a largest force of 0.027 eV/Å. A finer k-mesh moves PBEsol's barriers by up to 0.005 eV (0.1% of its gap), and the voltage across the film from 0.045 to 0.047 V (by 4%).", "the_film's_bulk": {"lattice": "stress-free", "atoms_in_its_cell": 12, "that_cell's_r²SCAN+rVV10_edges_A": [5.245, 5.035, 5.057], "angles_deg": [90.0, 90.0, 90.0], "gaps_eV": {"r²SCAN+rVV10": 4.59, "PBEsol": 4.03, "LDA": 3.97, "RPBE": 4.14, "TASK": 5.33, "HSE06": 5.75}, "the_polar_phase's_r²SCAN+rVV10_polarisation_across_the_film_uC_per_cm2": 31.9, "its_PBEsol_optical_permittivity": 5.31}, "the_electrodes": {"crystal": "fcc Ni", "face": "Ni(111)", "r²SCAN+rVV10_bulk_a_b_c_A": [3.469, 3.469, 3.469], "principal_strains_to_fit_the_film_percent": [-0.4, -3.0], "atomic_planes": 5, "atoms_in_its_first_plane": {"Ni": 9}}, "on_switching": {"about": "The downward state is the upward one inverted. Each polarity has its own lowest interfaces, so these include any change in their bonding or registry, which a real electrode may not follow. The effective screening length is ε₀ times the barrier's change over the displacement field's, and is negative where that bonding outweighs the imperfect screening.", "either_electrode": {"electron_barrier_with_the_polarisation_pointing_away_less_towards_it_eV": {"r²SCAN+rVV10": -0.1, "PBEsol": -0.05, "LDA": -0.03, "RPBE": -0.07, "the_methods_agree_in_sign": "too close to tell", "PBEsol_on_a_finer_k-mesh": -0.05}, "r²SCAN+rVV10_effective_screening_length_A": -0.014}}, "polarised_upwards": {"outcome": "It stays polar, with 103% of the bulk's polarisation across its middle.", "between_the_outermost_cation_planes_A": 14.75, "barriers_at_the_bottom_and_top_eV": {"HSE06's edges on r²SCAN+rVV10's line-up": {"for_electrons": [1.98, 2.08], "for_holes": [3.77, 3.67]}, "r²SCAN+rVV10": {"for_electrons": [1.56, 1.66], "for_holes": [3.03, 2.93]}, "PBEsol": {"for_electrons": [1.46, 1.5], "for_holes": [2.56, 2.52]}, "LDA": {"for_electrons": [1.44, 1.47], "for_holes": [2.53, 2.5]}, "RPBE": {"for_electrons": [1.48, 1.54], "for_holes": [2.66, 2.59]}, "PBEsol_on_a_finer_k-mesh": {"for_electrons": [1.45, 1.5], "for_holes": [2.57, 2.52]}}, "upward_field_in_the_film_MV_per_cm": {"r²SCAN+rVV10": 0.7, "PBEsol": 0.3, "LDA": 0.2, "RPBE": 0.4}, "r²SCAN+rVV10_in_the_middle": {"upward_polarisation_of_its_structure_at_no_field_uC_per_cm2": 32.8, "upward_displacement_field_uC_per_cm2": 33.2, "strain_across_the_film_percent": 0.0}, "r²SCAN+rVV10_cation_planes_from_the_bottom": {"height_A": [0.0, 2.95, 5.9, 8.85, 11.8, 14.75], "cations'_offset_above_their_layer's_anions_A": [0.15, 0.17, 0.17, 0.17, 0.17, 0.2], "that_offset_in_the_bulk_A": [0.17, 0.17, 0.17, 0.17, 0.17, 0.17], "states_at_the_Fermi_level_per_eV_and_cation": [0.041, 0.0025, 0.00015, 0.00019, 0.003, 0.069], "cations'_mean_Bader_charge_e": [2.58, 2.67, 2.67, 2.67, 2.67, 2.52]}, "r²SCAN+rVV10_interfaces": {"bottom": {"outermost_cations_to_the_electrode's_first_plane_A": 2.71, "that_plane's_buckling_A": 0.38, "outermost_non-metals'_heights_beyond_those_cations_A": {"O": [0.56, 0.72, 0.81, 1.26]}, "contacts_from_the_film_to_the_electrode": [{"pair": "O–Ni", "per_nm2": 13.3, "shortest_and_mean_A": [1.94, 2.04]}, {"pair": "Zr–Ni", "per_nm2": 15.5, "shortest_and_mean_A": [2.85, 3.1]}, {"pair": "Hf–Ni", "per_nm2": 13.3, "shortest_and_mean_A": [2.86, 3.16]}], "Bader_charge_of_the_electrode's_nearer_half_e_per_nm2": 1.41, "outermost_non-metals'_mean_Bader_charges_e": {"O": -1.26}, "mean_moment_in_the_electrode's_first_plane_muB": 0.75, "search": "PET-MAD relaxed 192 structures, and DFT tried 4. In J/m² over the chosen one they had 0.02, 0.00, 0.00, 0.43 in r²SCAN+rVV10, roughly, and -0.01, 0.00, 0.02, 0.46 on PET-MAD."}, "top": {"outermost_cations_to_the_electrode's_first_plane_A": 2.59, "that_plane's_buckling_A": 0.28, "outermost_non-metals'_heights_beyond_those_cations_A": {"O": [-0.23, 0.48, 0.9, 0.91]}, "contacts_from_the_film_to_the_electrode": [{"pair": "O–Ni", "per_nm2": 11.0, "shortest_and_mean_A": [1.97, 2.03]}, {"pair": "Hf–Ni", "per_nm2": 17.7, "shortest_and_mean_A": [2.76, 3.15]}, {"pair": "Zr–Ni", "per_nm2": 17.7, "shortest_and_mean_A": [2.88, 3.09]}], "Bader_charge_of_the_electrode's_nearer_half_e_per_nm2": -0.61, "outermost_non-metals'_mean_Bader_charges_e": {"O": -1.29}, "mean_moment_in_the_electrode's_first_plane_muB": 0.66, "search": "PET-MAD relaxed 192 structures, and DFT tried 4. In J/m² over the chosen one they had 0.00, 0.03, 0.05, 0.03 in r²SCAN+rVV10, roughly, and 0.00, 0.02, 0.03, 0.04 on PET-MAD."}}, "r²SCAN+rVV10_structure": {"formula": "O48Hf12Zr12Ni45", "cell_A": [[-3.486, 6.227, 0.0], [-7.27, 0.0, 0.0], [-1.413, 0.289, 28.169]], "only_these_atoms_are_printed": "those from 0.7 Å inside the outermost cations' planes to 3.7 Å outside", "atoms_x_y_z_A": "Ni -10.19 5.69 -2.91; Ni -8.99 3.62 -2.88; Ni -7.76 5.67 -2.79; Ni -3.01 1.51 -2.75; Ni -7.90 1.50 -2.69; Ni -6.59 3.59 -2.69; Ni -5.35 5.65 -2.61; Ni -4.09 3.62 -2.59; Ni -5.43 1.51 -2.53; O -7.86 4.41 -1.26; O -1.09 1.60 -0.81; O -3.36 4.19 -0.72; O -5.62 1.21 -0.56; O -5.51 5.35 -0.32; Hf -3.53 6.21 -0.15; Zr -3.85 0.02 -0.04; Zr -5.17 3.21 0.03; Hf -8.95 3.25 0.17; O -3.43 2.00 0.56; O -5.06 5.48 14.09; O -8.63 3.51 14.51; Hf -6.72 4.30 14.64; Zr -3.22 4.35 14.72; Zr -1.07 1.33 14.75; Hf -4.87 1.37 14.88; O -6.63 0.16 15.22; O -4.98 3.46 15.65; O -2.90 1.47 15.66; Ni -6.94 0.38 17.15; Ni -2.15 0.40 17.26; Ni -4.47 4.54 17.31; Ni -5.72 2.50 17.32; Ni -3.22 2.48 17.36; Ni -8.08 2.50 17.40; Ni -6.92 4.58 17.40; Ni -9.27 4.53 17.41; Ni -4.56 0.37 17.43"}}, "run_times": ["r²SCAN+rVV10 relaxation of the film's bulk crystal in VASP (12 atoms): 830 s on 32 vCPUs (AMD EPYC).", "r²SCAN+rVV10, PBEsol, LDA, RPBE, TASK band edges of the film's bulk crystal in VASP (12 atoms): 117 s on 32 vCPUs (AMD EPYC).", "HSE06 band edges of the film's bulk crystal in VASP (12 atoms): 3,415 s on 32 vCPUs (AMD EPYC).", "r²SCAN+rVV10 Berry phases and PBEsol optical permittivity of the film's bulk crystal in VASP (12 atoms): 938 s on 32 vCPUs (AMD EPYC).", "r²SCAN+rVV10 relaxation of an electrode's bulk crystal in VASP (4 atoms): 412 s on 16 vCPUs (AMD EPYC).", "search for an interface's structure with the learned potential PET-MAD, 2 runs (81 atoms): 410 to 568 s each on 32 vCPUs (AMD EPYC, Intel Xeon).", "first relaxation of a capacitor with the learned potential PET-MAD, 8 runs (93 to 117 atoms): 16 to 27 s each on 8 vCPUs (AMD EPYC, Intel Xeon).", "r²SCAN+rVV10 relaxation of a capacitor in VASP, with steps from PET-MAD, 9 runs (93 to 117 atoms): 3,073 to 16,533 s each on 32 vCPUs (AMD EPYC, Intel Xeon).", "r²SCAN+rVV10 single point of a capacitor in VASP, with Bader charges by critic2 (117 atoms): 2,406 s on 32 vCPUs (AMD EPYC).", "PBEsol, LDA, RPBE single points of a capacitor in VASP (117 atoms): 4,094 s on 32 vCPUs (AMD EPYC).", "PBEsol single point of a capacitor in VASP (117 atoms): 4,015 s on 32 vCPUs (AMD EPYC).", "single points of a capacitor in VASP, with no result: 3,499 s on 32 vCPUs (Intel Xeon).", "r²SCAN+rVV10 band edges and Berry phase of a crystal that repeats the film's middle in VASP (12 atoms): 87 s on 32 vCPUs (AMD EPYC)."]}